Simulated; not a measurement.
{"formula": "In3AsSe3", "space_group": "Pmn2_1", "property": "lattice thermal conductivity", "of": {"temperature_K": 600}, "method": {"name": "the phonons' Boltzmann equation with three-phonon, four-phonon and isotope scattering, and wave-like tunnelling between branches, on forces from r²SCAN+rVV10", "program": "The DFT code, phono3py 4.13 and FourPhonon 1.3, with our own scripts for the force constants", "known_error": "In our test of r²SCAN near 300 K on 7 crystals with such strongly damped phonons, it was typically a factor of 1.4 from the measured value, and mostly too low."}, "notes": ["The crystal is taken as perfectly ordered, and any mixing of its elements on one kind of site, as in a solid solution, would usually lower the conductivity, and greatly if their masses differ widely.", "The conductivity is a mean over directions, for the perfect lattice as it is at 0 K, whether or not that survives to this temperature.", "The force constants were fitted to the forces in 100 randomly displaced supercells, with Born charges found by perturbation theory with r²SCAN.", "The strongest bonds set the cubic forces' share, which says little of a loosely held atom.", "The carriers' medians are weighted by the heat that each mode carries, and that of the free path needn't be the product of the other two. These medians follow whichever modes still carry the heat, so more scattering can raise them.", "The carriers' speed along a direction is only its part that way, and the figures that name no direction are of the mean.", "Branches are counted from the lowest at each wavevector.", "The phonons' mesh has 495 wavevectors, and a listed mode's share of the heat is that of all its equivalent wavevectors together. The modes nearest Γ also stand for the longer waves that the mesh misses, so their shares, and those of the lowest frequencies, depend on the mesh. The four-phonon rates are sampled at random, so the lifetime and share of a mode that is scattered mostly that way can be far off.", "Tunnelling between branches is in the conductivity, and is left out of the shares of the heat and of the medians.", "An element's sites are numbered in the order in which the structure lists them.", "Wavevectors q are in the reciprocal axes of the conventional cell."], "caution": "Some of these results are doubtful; see the notes after them.", "values": {"conductivity_W_per_m_K": 1.0, "conductivity_by_axis_W_per_m_K": {"a": 1.6, "b": 0.61, "c": 0.8}, "isotopically_pure_conductivity_W_per_m_K": 1.0, "conductivity_in_100_nm_grains_W_per_m_K": 0.86, "conductivity_by_axis_within_one_100_nm_grain_W_per_m_K": {"a": 1.4, "b": 0.52, "c": 0.64}, "frequency_below_which_heat_is_carried_in_100_nm_grains_cm-1": {"50%": 41, "90%": 112}, "percent_of_heat_by_the_lowest_three_branches_in_100_nm_grains": 45, "lattice_thermal_diffusivity_mm2_per_s": 0.72, "isochoric_heat_capacity_MJ_per_m3_K": 1.4, "heat_carriers": {"median_free_path_nm": 8.4, "median_speed_km_per_s": 1.4, "median_lifetime_ps": 7.1, "percent_of_heat_capacity_that_carries_half_the_heat": 2.5}, "heat_carriers_along_the_best_direction": {"median_speed_km_per_s": 1.2, "median_lifetime_ps": 5.0, "percent_of_heat_capacity_that_carries_half_the_heat": 2.7}, "heat_carriers_along_the_worst_direction": {"median_speed_km_per_s": 1.1, "median_lifetime_ps": 9.5, "percent_of_heat_capacity_that_carries_half_the_heat": 0.43}, "frequency_below_which_heat_is_carried_cm-1": {"50%": 37, "90%": 85}, "percent_of_heat_by_frequency_cm-1": {"0 to 20": 26, "20 to 40": 30, "40 to 60": 23, "60 to 80": 11, "80 to 100": 1, "100 to 120": 2, "120 to 140": 2, "over 140": 5}, "percent_of_heat_by_branch": {"1": 23, "2": 16, "3": 13, "4": 7, "5": 3, "6": 2, "7 to 42": 37}, "modes_that_carry_the_most_heat": [{"branch": 3, "at": "q = (1/15, 0, 0)", "equivalent_wavevectors": 2, "frequency_cm-1": 19, "speed_km_per_s": 3.4, "lifetime_ps": 24, "percent_of_heat": 2.2}, {"branch": 3, "at": "q = (0, 0, 1/11)", "equivalent_wavevectors": 2, "frequency_cm-1": 14, "speed_km_per_s": 2.7, "lifetime_ps": 38, "percent_of_heat": 2.1}, {"branch": 1, "at": "q = (1/15, 1/3, 1/11)", "equivalent_wavevectors": 8, "frequency_cm-1": 14, "speed_km_per_s": 1.6, "lifetime_ps": 29, "percent_of_heat": 2.0}, {"branch": 2, "at": "q = (1/15, 0, 0)", "equivalent_wavevectors": 2, "frequency_cm-1": 11, "speed_km_per_s": 2.2, "lifetime_ps": 44, "percent_of_heat": 1.7}, {"branch": 2, "at": "q = (0, 0, 1/11)", "equivalent_wavevectors": 2, "frequency_cm-1": 11, "speed_km_per_s": 2.0, "lifetime_ps": 56, "percent_of_heat": 1.6}, {"branch": 2, "at": "q = (1/15, 0, 1/11)", "equivalent_wavevectors": 4, "frequency_cm-1": 12, "speed_km_per_s": 1.6, "lifetime_ps": 42, "percent_of_heat": 1.6}, {"branch": 1, "at": "q = (0, 0, 1/11)", "equivalent_wavevectors": 2, "frequency_cm-1": 9, "speed_km_per_s": 1.7, "lifetime_ps": 72, "percent_of_heat": 1.6}, {"branch": 1, "at": "q = (0, 1/3, 1/11)", "equivalent_wavevectors": 4, "frequency_cm-1": 12, "speed_km_per_s": 1.8, "lifetime_ps": 30, "percent_of_heat": 1.6}], "heat_capacity_weighted_anharmonic_linewidth_percent_of_frequency": 4.7, "that_linewidth_without_four_phonon_scattering_percent": 2.0, "cubic_forces_at_classical_thermal_displacements_percent_of_harmonic": 28, "four_phonon_percent_of_heat_carrying_phonons_scattering": 39, "tunnelling_percent_of_conductivity": 13}, "structure": {"cell": {"a": 4.159, "b": 16.59, "c": 5.913}, "sites": [["In", "2a", 0, 0.0657, 0], ["In", "2a", 0, 0.3004, 0.0016], ["In", "2a", 0, 0.566, 0.0095], ["As", "2a", 0, 0.433, 0.2455], ["Se", "2a", 0, 0.1826, 0.2727], ["Se", "2a", 0, 0.7041, 0.2231], ["Se", "2a", 0, 0.9282, 0.2207]], "relaxed_in": "r²SCAN+rVV10", "starting_structure": "a calculated one from the Alexandria database"}, "ground_state": {"method": "r²SCAN+rVV10", "program": "dft", "energy_above_hull_meV_per_atom": 18, "magnetic_order": "none"}, "notes_on_the_results": {"notes": ["The conductivity would be 114% higher without four-phonon scattering, and 2% lower in the relaxation-time approximation. The rise without four-phonon scattering is more than those collisions' share suggests, partly since it rests on modes with little other scattering, which are sampled coarsely.", "Our own correction for the longest sound waves, which phono3py's mesh samples poorly, gives 8% of the conductivity.", "The grains' walls are taken to scatter every phonon. The conductivity in grains includes 0.14 W/(m K) of tunnelling, which was calculated again with the walls' scattering added to the modes' widths. The values by axis within one grain include tunnelling.", "Tunnelling isn't calculated again for the mean values without four-phonon scattering and with one isotope of each element, but is held at 0.14 W/(m K).", "By the fitted force constants, the lowest optical mode at Γ is 15 cm⁻¹, moving the atoms mostly along a, with 60% of its kinetic energy on In (37% on In1 and 14% on In3) and 31% on Se (24% on Se3); and the lowest mode of the waves that double the cell, at q = (0, 1/2, 0), is 7 cm⁻¹, moving the atoms mostly along a, with 55% of its kinetic energy on In (29% on In3 and 26% on In2), 27% on Se (18% on Se2) and 19% on As. Under 40 cm⁻¹ the fit can be off by tens of cm⁻¹, and can hide a weak instability. A mode can be low because its atoms are heavy, so these shares needn't show which atom is held most loosely.", "At 600 K its phonons are strongly damped. Heat then also shifts their frequencies, which is left out, and can change the value by a third or more.", "In its harmonic spectrum, by frozen waves, a mode at Γ or on the zone's boundary is too soft, beside the calculation's noise, to be sure of its frequency or that it's real.", "The remaining notes are on the crystal's structure and ground state.", "At its size, the gap in r²SCAN+rVV10 is typically 20 to 40% too narrow, by our tests, and can be under half the real one."]}, "run_times": {"this_property": ["Drawing of randomly displaced supercells: 2 s on 4 vCPUs (AMD EPYC).", "r²SCAN+rVV10 single point, 104 runs: from 7 s (42 atoms, 4 k-points) to 78 s (70 atoms, 16 k-points) on 16 vCPUs, summing to 36 min.", "r²SCAN DFPT permittivity and Born charges with their ground state (14 atoms, 100 k-points, further k-points of its own for the field's response): 3.4 min on 16 vCPUs (AMD EPYC).", "phono3py and FourPhonon, phonon Boltzmann transport with three-phonon scattering and randomly sampled four-phonon processes, after a fit of force constants to given forces (14 atoms, 495 three-phonon q-points): 3.8 min on 16 vCPUs (AMD EPYC).", "Together these used 11 vCPU-hours."]}}